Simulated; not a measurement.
{"series": "AlH3* → AlH2* + H* on Al₃Ta(110)", "what_changes": "the layer that covers the face", "about": "These values are gathered from the members' own records, and the series may have further members that aren't given here. A pair of members is compared in the methods that have both. The methods disagree on it if two put it in opposite orders, each by more than any stated margin, and it's otherwise too close to tell if one is within that margin. Signs are counted likewise. A percentage is null where the mean size is within the margin. Agreement between methods doesn't show that they're right.", "quantities": [{"quantity": "the top above the free molecule, in eV", "methods_and_checks": ["Plane-wave PAW DFT. rev-vdW-DF2 made the structures and vibrations, from starts that learned potentials proposed, and r²SCAN+rVV10, optB88-vdW and RPBE are single points on those structures. optB88-vdW is close kin to rev-vdW-DF2, so their agreement shows little. RPBE has no dispersion, so it binds large fragments too weakly, to the slab and to each other. A star marks what is adsorbed. Energies are electronic, with no zero-point energy unless they say so. PET-MAD ran with D3 dispersion. A covered cell keeps its whole layer, and no barrier to getting through that is counted. Against 15 barriers of small molecules on Ru, Rh, Ir and NiAl, derived from measurements (three are those of functionals that match molecular beams, one of them RPBE), the mean absolute error was 0.41 eV (46% of the mean size) in rev-vdW-DF2, 0.50 (55%) in r²SCAN+rVV10, 0.35 (39%) in optB88-vdW and 0.16 (18%) in RPBE. On average rev-vdW-DF2 put the 7 from the gas 0.56 eV (77%) too low, the 5 splittings on the surface 0.29 eV (31%) too low and the 3 recombinations 0.28 eV (22%) too high. In rev-vdW-DF2, 29 differences between them of over 0.2 eV (0.87 on average) were 58% off, and 86% had the right sign. So rev-vdW-DF2 missed our pass mark (0.2 eV and 25%, with differences under 50% off and 85% right in sign). RPBE met it. Trends between faces are barely tested. No measured case had a halogen, a precursor or a large ligand, or was on Mo or a silicide. That check is of clean faces. Among spectators only two values were checked, water's binding among O on Ru and CO's barrier to burning among O on Rh (with 0.44 of a layer, against the measured 0.5), and the mean absolute error was 0.18 eV (20% of the mean size) in rev-vdW-DF2, 0.33 (37%) in r²SCAN+rVV10, 0.18 (21%) in optB88-vdW and 0.27 (30%) in RPBE. These are too few for a pass."], "members": [{"member": "none", "rev-vdW-DF2": -1.6, "r²SCAN+rVV10": -1.81, "optB88-vdW": -1.51, "RPBE": -1.23}, {"member": "Ta*, 25 in the cell, or 17.9 a nm²", "note": "On the lowest proposed path DFT found no saddle, and its start relaxed straight to the products. Its own record lists doubts.", "r²SCAN+rVV10": -4.83, "optB88-vdW": -3.91, "RPBE": -3.67}]}]}